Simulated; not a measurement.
{"formula": "Ba2ScWO6", "space_group": "C2/m", "property": "orbital make-up of the electronic states", "method": {"name": "r²SCAN+U (U = 3 eV on W), with Löwdin's projections of the states", "program": "our DFT code", "known_error": "In our tests on eleven compounds of Cr to Ni, VASP's U, which acts on other orbitals than our DFT code's, gave the d states 1 to 9 points more of the valence edge, in one made the lowest empty state another band's, and moved the d states' centre up by up to 0.4 eV and the anion's p down by up to 0.6 in the five where those were compared, while another choice of orbitals often changes a share by 10 to 60% of itself."}, "notes": ["Our DFT code projects the states on free atoms' orbitals, made orthogonal by Löwdin's method, and our own script averages over energy, so counts and shares are approximate.", "A shell's centre is the mean energy of the middle 80% of its filled states, over all its element's atoms, and its marks are the means around their 10% and 90% points. Its count includes its share of the bonds, so a formally empty shell has one too.", "What a shell has below the lowest energy that is counted, as in the 2s bands of N, O and F, is left out, so its count can be short.", "Energies are from the valence-band top, and states are counted down to −12 eV, or −17 for Ba 5p. A shell may have gaps between its marks, so its centre is a mean and needn't be a level. Weight in a distant band can pull a mark far out, and the centre too.", "The U lowers the filled states of the shell that it acts on and raises the empty ones, so these figures depend on its size.", "The shares of the highest filled and the lowest empty state are means over any states that are degenerate with them. Those within 0.3 eV can differ, since a flatter band nearby can outweigh that state.", "The rest of the states lies in shells that aren't named, such as most elements' outer s, or in no orbital, as between the atoms. Most metals' empty p shells aren't projected on, so their neighbours' counts and shares take in part of that weight.", "The empty d shell of Ba is projected on for the shares, and not for the counts.", "The d shells of Ba and Sc are wide enough to take in part of the neighbours' states, so their weight in the filled states can be too high.", "These states are calculated without spin–orbit coupling, which would split Ba 5p and W 5d.", "The remaining notes are on the crystal's structure and ground state.", "The gap in r²SCAN+U may be too narrow, but a U on Mo or W can also open a gap in a crystal that is really a metal.", "The magnetic orders were compared without spin–orbit coupling, which is strong on W, and can change which is lowest.", "r²SCAN+U can choose the wrong magnetic order, or give one to a crystal that really has none.", "A U can give moments to a compound with one d electron that really has none, as it does the metal SrVO₃, and VO₂, whose ions really pair.", "With a U, an order of the d orbitals can distort a crystal far more than it really does."], "caution": "The crystal's structure or ground state is in some doubt; see the notes after the results.", "values": {"filled_shells": {"Ba 5p": {"electrons_per_atom": 5.9, "centre_eV": -12.97, "lower_mark_eV": -13.2, "upper_mark_eV": -12.2}, "Sc 3d": {"electrons_per_atom": 1.3, "centre_eV": -4.65, "lower_mark_eV": -6.3, "upper_mark_eV": -2.8}, "W 5d": {"electrons_per_atom": 3.2, "centre_eV": -5.53, "lower_mark_eV": -6.8, "upper_mark_eV": -1.0}, "O 2p": {"electrons_per_atom": 5.0, "centre_eV": -4.24, "lower_mark_eV": -6.2, "upper_mark_eV": -2.8}}, "shares_within_0.3_eV_of_the_valence_band_top_percent": {"W 5d": 45, "O 2p": 42, "Sc 3d": 4, "Ba 5d": 4, "the rest": 3}, "shares_within_0.3_eV_of_the_conduction_band_bottom_percent": {"W 5d": 57, "Sc 3d": 20, "O 2p": 14, "Ba 5d": 6, "the rest": 3}, "shares_of_the_highest_filled_state_percent": {"W 5d": 50, "O 2p": 44, "Ba 5d": 3, "the rest": 3}, "shares_of_the_lowest_empty_state_percent": {"W 5d": 56, "Sc 3d": 24, "O 2p": 11, "Ba 5d": 6, "the rest": 3}}, "structure": {"cell": {"a": 10.175, "b": 5.934, "c": 10.236, "beta": 110.06}, "sites": [["Ba", "4i", 0.1291, 0, 0.392], ["Ba", "4i", 0.2841, 0, 0.8444], ["Sc", "4i", 0.4051, 0, 0.2174], ["W", "2a", 0, 0, 0], ["W", "2d", 0, 0.5, 0.5], ["O", "4i", 0.1873, 0, 0.1293], ["O", "4i", 0.389, 0, 0.6271], ["O", "8j", 0.0549, 0.2417, 0.8898], ["O", "8j", 0.1197, 0.2682, 0.6202]], "relaxed_in": "r²SCAN+U (U = 3 eV on W)", "starting_structure": "a calculated one from the Alexandria database"}, "ground_state": {"method": "r²SCAN+U", "program": "our DFT code", "energy_above_hull_meV_per_atom": 83, "magnetic_order": "antiferromagnetic"}, "notes_on_the_results": {"notes": ["The highest energy at which Ba 5p holds most of the states is −12.69 eV, and the next band begins 5.40 eV above that.", "The remaining notes are on the crystal's structure and ground state.", "The crystal's relaxation began in space group R-3m with 20 atoms in the primitive cell, and didn't keep that symmetry.", "Another structure of this formula, one from Alexandria in space group R-3m, lies 69 meV per atom below the crystal.", "The lowest calculated mixture of competing phases rests on the fitted energy of W, with which that metal's compounds are usually off by 0.1 eV for each of its atoms, and seldom by over 0.3. Alloys and other metal-rich compounds of W are left out in r²SCAN+U, and one of them might lower the mixture.", "The electrons with a U may settle in several states, and this is the lowest that a search found in this cell."]}, "run_times": {"this_property": ["Our DFT code, r²SCAN+U single point with density of states, 2 runs (40 atoms, 45 k-points, 360-point k-mesh for the density of states, spin-polarised): 5.6 to 5.9 min each on 16 vCPUs (AMD EPYC).", "Of these, the runs added for the analysis of the shells (methods run: r²SCAN+U) used 90 vCPU-minutes.", "Of these, the runs added for the analysis of the band edges (methods run: r²SCAN+U) used 95 vCPU-minutes.", "A calculation may also rest on runs that weren't added for it."]}}